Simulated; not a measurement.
{"formula": "V2Rh2C", "space_group": "R-3m", "property": "relaxed structure and formation energy", "method": {"name": "r²SCAN", "program": "dft", "known_error": "On alloys and other crystals with few anions or none in our tests, it missed measured formation enthalpies by 0.05 eV per atom and volumes by 1.5% on average. Its competing phases and elements may have used any of our builds. Put on one zero, their energies agreed within 0.13 meV per atom in nine of ten, but about one magnetic run in fifty ended in another state."}, "notes": ["A learned potential took the relaxation's first steps, and DFT finished it. No distortion of lower symmetry was looked for, except any that an order of spins or orbitals brings, so the crystal may be unstable against one.", "The hull is built from a list of measured and predicted phases of these elements, in the same method. Most of those were relaxed by a learned potential and then loosely by DFT, which in a few left the potential's cell as it was.", "In our tests the cohesive energies of 22 transition metals missed by 0.4 eV per atom on average, and a compound carries its elements' errors in proportion.", "The states at the Fermi level are averaged over about 0.1 eV.", "The formation energy is relative to bcc V, fcc Rh and graphite.", "Our list of phases has no other structure of this formula, so none was compared."], "values": {"formation_energy_eV_per_atom": -0.451, "energy_above_hull_meV_per_atom": 79, "cohesive_energy_eV_per_atom": 6.02, "band_gap_eV": 0.0, "states_at_fermi_level_per_eV_per_atom": 0.63, "unenhanced_sommerfeld_coefficient_mJ_per_K2_per_mol_of_atoms": 1.48, "density_g_per_cm3": 8.96, "volume_Å3_per_atom": 11.84, "magnetic_order": "none", "dimensions_of_bonding": 3, "is_polar": false, "nearest_neighbours_Å": {"V–C": 1.99, "V–Rh": 2.59}, "neighbours": {"V": "3 C at 1.99 Å, 3 Rh at 2.59 Å and 9 V (6 at 2.81 and 3 at 2.83 Å)", "Rh": "3 V at 2.59 Å and 9 Rh (6 at 2.81 and 3 at 2.83 Å)", "C": "6 V at 1.99 Å [CV₆ octahedron]"}, "lowest_mixture_of_other_formulas": [{"formula": "VRh3", "space_group": "P6_3/mmc", "share_of_atoms": 0.48, "formation_energy_eV_per_atom": -0.424, "structure_is_from": "the Materials Project"}, {"formula": "V6C5", "space_group": "P3_112", "share_of_atoms": 0.44, "formation_energy_eV_per_atom": -0.662, "structure_is_from": "the Materials Project"}, {"formula": "VRh", "space_group": "Cmmm", "share_of_atoms": 0.08, "formation_energy_eV_per_atom": -0.442, "structure_is_from": "the Materials Project"}], "energy_above_that_mixture_meV_per_atom": 79}, "structure": {"cell": {"a": 2.806, "c": 26.054}, "sites": [["V", "6c", 0, 0, 0.3778], ["Rh", "6c", 0, 0, 0.1221], ["C", "3a", 0, 0, 0]], "relaxed_in": "r²SCAN", "before_relaxation": {"source": "a guess, made by putting other elements into another crystal's structure, and relaxing or resizing it with learned potentials", "space_group": "R-3m", "cell": {"a": 2.802, "c": 26.205}, "sites": [["V", "6c", 0, 0, 0.3777], ["Rh", "6c", 0, 0, 0.1222], ["C", "3a", 0, 0, 0]]}}, "notes_on_the_results": {"notes": ["Through its 3 C, V shares edges with 3 V, and corners with 9 V (V–C–V 90 to 180°). That count leaves out Rh.", "The VRh₃ in the mixture lies 9 meV per atom below a measured form, which is in space group Pm-3m (COD 1523066).", "The relaxed crystal is itself among the listed phases, one built by analogy with a form of Cr₂Rh₂C.", "No lower state came from starting with parallel or opposed spins."]}, "run_times": {"relaxation_and_ground_state": ["The learned potential PET-OMat, first guess at the structure, which DFT may not use (5 atoms): 10 s on 4 vCPUs (AMD EPYC).", "r²SCAN single point, 11 runs: from 6 s (5 atoms, 722 k-points, light settings) to 33 s (10 atoms, 361 k-points, spin-polarised, light settings) on 4 vCPUs (Intel Xeon), summing to 2.8 min.", "r²SCAN single point, 2 runs (10 atoms, 392 k-points, spin-polarised, light settings): 11 to 12 s each on 16 vCPUs (Intel Xeon).", "r²SCAN relaxation (5 atoms, 784 k-points, 6 steps): 16 s on 4 vCPUs (Intel Xeon).", "r²SCAN relaxation (5 atoms, 1,568 k-points, 4 steps): 11 s on 16 vCPUs (Intel Xeon).", "r²SCAN single point with band energies (5 atoms, 784 k-points, bands at 338 k-points): 15 s on 4 vCPUs (Intel Xeon).", "Together these used 23 vCPU-minutes."]}}